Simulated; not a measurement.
{"pair": "N–O", "atomic_numbers": [7, 8], "series": ["Short-range repulsion between N and another atom", "Short-range repulsion between O and another atom"], "about": "The energy of two neutral atoms as they're pushed together, over that of the separate atoms in the same method. It sets how an ion scatters and slows in plasma etching, sputtering and implantation. Each value is that of the lowest electronic state found with the nuclei at rest. A real collision can be too fast to stay in that state, and can eject electrons, and in a solid the neighbours change the last few eV.", "method": "All-electron calculations in PySCF, spin-unrestricted, with scalar relativity (spin-free X2C), Gaussian nuclei, density fitting and no spin–orbit coupling. The basis is Dyall's uncontracted all-electron triple-zeta one, to which we added even-tempered diffuse functions, and d and f functions in its gaps. It has no counterpoise correction. Of the functionals, r²SCAN is the main one, and only ωB97M-V has a term for dispersion.", "search": "At each distance r²SCAN searched the spins and the numbers of filled σ, π, δ and φ orbitals, in the like double-zeta basis, with real orbitals and the symmetry C2v. It moved one electron at a time, tried the neighbouring distances' configurations and orbitals, and tried opposite spins on the two atoms. The other methods ranked up to twelve of its configurations within 2 eV of its lowest, in that basis. Its own lowest few and each of theirs were then run in the triple-zeta basis, where each method gives its lowest. They all start from r²SCAN's orbitals, so they can miss a state that it puts higher or lacks, as where Hartree–Fock would part the two spins further, or slide into another of the same symmetry. No solution's stability was tested, so one may be a saddle point, and too high. For each free atom, up to eight within 2 eV were run in every method. A d-block atom was also run from every high-spin filling of its s and d orbitals, and of their hybrids. Under about 100 eV, Hartree–Fock then made a like search of its own for the pair, and gives the lower of its two results. MP2 and CCSD(T) weren't run on that search's states.", "correlated_methods": "CCSD(T) is unrestricted MP2 in the triple-zeta basis, plus the difference between CCSD(T) and MP2 in the double-zeta one, without its highest empty orbitals. For the pair it's the lowest over the configurations that are lowest in r²SCAN, ωB97M-V or MP2. A run with an amplitude over 0.6 has broken down, and isn't counted, for the pair or for an atom. CCSD(T) also needs the same Hartree–Fock determinant in both bases. So under 100 eV it isn't given where a jump in the difference between their MP2 correlation energies suggests otherwise, as at about 0.2% of points. MP2 and CCSD(T) correlate all 15 electrons.", "formulas": "ZBL, Kr–C and Molière aren't calculations of this pair. They're the general screened Coulomb formulas that simulators of sputtering and implantation use, with the last two on Firsov's screening length, as in SDTrimSP's manual (Mutzke et al., report IPP 2019-02).", "numerical_checks": "A sample of 89 pairs was searched again, about twice as widely. Atoms with open d shells are the hardest to search, and there is one such atom in 39 of those pairs, and two in 14. Of the sample's 1845 distances, the second search was over 0.05 eV lower at 5 (at worst by 0.08 eV, for Mg–La at 2.2 Å, or 4% of its energy of 2.11 eV), and the first at 4 (at worst by 0.12 eV, for Br–Zr at 2 Å, or 7.1% of its energy of -1.67 eV). At 24 test geometries of 12 pairs, a much finer grid, exact integrals on the same density, and dropping fewer nearly dependent functions each moved r²SCAN's repulsion by at most 0.004 eV, and at most 0.7%.", "lab_check": "This sort of pair hasn't been checked against measurements, which we have only for pairs of noble gases. Pairs of noble gases missed our check against 26 curves of 14 pairs, which were fitted to the scattering of fast beams between 1954 and 1974, and mostly come from one review (Leonas, Sov. Phys. Usp. 15, 266 (1973)). At the middles of those curves, from 0.4 to 78 eV, r²SCAN's closest approach is off by a mean 5.4% (the mark was 5%, the signed mean is +3.7% and the worst 13%), CCSD(T)'s by 5.4% and the ZBL formula's by 9.7%. In its changes between pairs, of a mean 0.61 Å, r²SCAN is off by 21% (the mark was a third), with the right sign in 219 of the 222 over 0.1 Å.", "free_atoms_in_r²SCAN": {"N": {"spin": 3, "highest_filled_level_eV": -8.89}, "O": {"spin": 2, "highest_filled_level_eV": -7.9}}, "energies_eV": [{"distance_Å": 0.05, "r²SCAN": 11573.7, "LDA": 11573.0, "PBE0": 11574.6, "ωB97M-V": 11574.9, "Hartree–Fock": 11577.8, "MP2": 11574.8, "CCSD(T)": 11575.1, "ZBL": 11330.2, "Kr–C": 11858.4, "Molière": 11290.0}, {"distance_Å": 0.07, "r²SCAN": 7406.7, "LDA": 7403.9, "PBE0": 7407.9, "ωB97M-V": 7408.8, "Hartree–Fock": 7412.4, "MP2": 7408.8, "CCSD(T)": 7409.0, "ZBL": 7174.0, "Kr–C": 7580.7, "Molière": 7209.3}, {"distance_Å": 0.1, "r²SCAN": 4436.8, "LDA": 4432.5, "PBE0": 4437.8, "ωB97M-V": 4439.0, "Hartree–Fock": 4442.8, "MP2": 4439.1, "CCSD(T)": 4439.3, "ZBL": 4254.5, "Kr–C": 4543.4, "Molière": 4330.0}, {"distance_Å": 0.125, "r²SCAN": 3121.5, "LDA": 3116.9, "PBE0": 3122.1, "ωB97M-V": 3123.2, "Hartree–Fock": 3126.3, "MP2": 3123.1, "CCSD(T)": 3123.3, "ZBL": 2995.1, "Kr–C": 3222.8, "Molière": 3077.8}, {"distance_Å": 0.15, "r²SCAN": 2289.1, "LDA": 2284.8, "PBE0": 2289.6, "ωB97M-V": 2290.6, "Hartree–Fock": 2292.7, "MP2": 2290.2, "CCSD(T)": 2290.4, "ZBL": 2211.7, "Kr–C": 2398.3, "Molière": 2294.1}, {"distance_Å": 0.2, "r²SCAN": 1344.5, "LDA": 1340.5, "PBE0": 1344.6, "ωB97M-V": 1345.8, "Hartree–Fock": 1346.7, "MP2": 1344.7, "CCSD(T)": 1345.3, "ZBL": 1322.6, "Kr–C": 1459.9, "Molière": 1399.9}, {"distance_Å": 0.25, "r²SCAN": 865.9, "LDA": 861.8, "PBE0": 865.7, "ωB97M-V": 866.9, "Hartree–Fock": 867.5, "MP2": 865.8, "CCSD(T)": 866.3, "ZBL": 856.3, "Kr–C": 965.5, "Molière": 929.4}, {"distance_Å": 0.3, "r²SCAN": 600.3, "LDA": 596.1, "PBE0": 600.0, "ωB97M-V": 601.0, "Hartree–Fock": 601.9, "MP2": 600.3, "CCSD(T)": 600.7, "ZBL": 584.2, "Kr–C": 674.0, "Molière": 653.9}, {"distance_Å": 0.35, "r²SCAN": 428.3, "LDA": 424.2, "PBE0": 428.0, "ωB97M-V": 428.7, "Hartree–Fock": 432.2, "MP2": 428.9, "CCSD(T)": 429.4, "ZBL": 413.9, "Kr–C": 488.9, "Molière": 480.2}, {"distance_Å": 0.4, "r²SCAN": 303.6, "LDA": 299.9, "PBE0": 303.2, "ωB97M-V": 303.7, "Hartree–Fock": 306.8, "MP2": 303.8, "CCSD(T)": 304.4, "ZBL": 302.0, "Kr–C": 364.8, "Molière": 364.4}, {"distance_Å": 0.45, "r²SCAN": 212.8, "LDA": 209.6, "PBE0": 212.5, "ωB97M-V": 212.9, "Hartree–Fock": 215.6, "MP2": 212.9, "CCSD(T)": 213.5, "ZBL": 225.6, "Kr–C": 278.3, "Molière": 283.7}, {"distance_Å": 0.5, "r²SCAN": 147.6, "LDA": 144.8, "PBE0": 147.3, "ωB97M-V": 147.6, "Hartree–Fock": 150.1, "MP2": 147.6, "CCSD(T)": 148.2, "ZBL": 171.8, "Kr–C": 216.0, "Molière": 225.4}, {"distance_Å": 0.6, "r²SCAN": 68.46, "LDA": 66.03, "PBE0": 68.12, "ωB97M-V": 68.27, "Hartree–Fock": 70.67, "MP2": 68.3, "CCSD(T)": 68.8, "ZBL": 104.5, "Kr–C": 135.7, "Molière": 148.9}, {"distance_Å": 0.7, "r²SCAN": 29.29, "LDA": 27.05, "PBE0": 28.97, "ωB97M-V": 29.0, "Hartree–Fock": 31.6, "MP2": 29.07, "CCSD(T)": 29.54, "ZBL": 66.82, "Kr–C": 89.01, "Molière": 102.6}, {"distance_Å": 0.8, "r²SCAN": 9.481, "LDA": 7.298, "PBE0": 9.306, "ωB97M-V": 9.349, "Hartree–Fock": 12.88, "MP2": 9.629, "CCSD(T)": 10.09, "ZBL": 44.33, "Kr–C": 60.37, "Molière": 72.81}, {"distance_Å": 0.9, "r²SCAN": -0.49, "LDA": -2.585, "PBE0": -0.677, "ωB97M-V": -0.675, "Hartree–Fock": 3.006, "MP2": -0.473, "CCSD(T)": -0.038, "ZBL": 30.28, "Kr–C": 42.07, "Molière": 52.74}, {"distance_Å": 1.0, "r²SCAN": -4.96, "LDA": -6.999, "PBE0": -5.103, "ωB97M-V": -5.13, "Hartree–Fock": -1.2, "MP2": -5.008, "CCSD(T)": -4.577, "ZBL": 21.17, "Kr–C": 29.99, "Molière": 38.78}], "closest_approach": {"about": "The turning point of a head-on collision with that energy in the centre-of-mass frame, by interpolating each method's energies.", "values": [{"energy_eV": 1, "distance_Å": {"r²SCAN": 0.879, "LDA": 0.854, "PBE0": 0.876, "ωB97M-V": 0.877, "Hartree–Fock": 0.935, "MP2": 0.879, "CCSD(T)": 0.885, "ZBL": 2.082, "Kr–C": 2.289, "Molière": 2.397}, "formulas'_errors_in_%_of_r²SCAN's_distance": {"ZBL": 136.9, "Kr–C": 160.5, "Molière": 172.8}, "of_the_methods_but_Hartree–Fock": {"spread_in_%_of_r²SCAN's_distance": 3.5, "against_ZBL": "all stop the atoms closer together"}}, {"energy_eV": 3, "distance_Å": {"r²SCAN": 0.856, "LDA": 0.835, "PBE0": 0.854, "ωB97M-V": 0.854, "Hartree–Fock": 0.9, "MP2": 0.856, "CCSD(T)": 0.861, "ZBL": 1.644, "Kr–C": 1.827, "Molière": 1.949}, "formulas'_errors_in_%_of_r²SCAN's_distance": {"ZBL": 92.2, "Kr–C": 113.5, "Molière": 127.8}, "of_the_methods_but_Hartree–Fock": {"spread_in_%_of_r²SCAN's_distance": 3.1, "against_ZBL": "all stop the atoms closer together"}}, {"energy_eV": 10, "distance_Å": {"r²SCAN": 0.796, "LDA": 0.781, "PBE0": 0.795, "ωB97M-V": 0.795, "Hartree–Fock": 0.823, "MP2": 0.797, "CCSD(T)": 0.801, "ZBL": 1.228, "Kr–C": 1.365, "Molière": 1.482}, "formulas'_errors_in_%_of_r²SCAN's_distance": {"ZBL": 54.2, "Kr–C": 71.4, "Molière": 86.1}, "of_the_methods_but_Hartree–Fock": {"spread_in_%_of_r²SCAN's_distance": 2.4, "against_ZBL": "all stop the atoms closer together"}}, {"energy_eV": 30, "distance_Å": {"r²SCAN": 0.697, "LDA": 0.689, "PBE0": 0.696, "ωB97M-V": 0.696, "Hartree–Fock": 0.706, "MP2": 0.697, "CCSD(T)": 0.698, "ZBL": 0.903, "Kr–C": 1.0, "Molière": 1.086}, "formulas'_errors_in_%_of_r²SCAN's_distance": {"ZBL": 29.4, "Kr–C": 43.4, "Molière": 55.8}, "of_the_methods_but_Hartree–Fock": {"spread_in_%_of_r²SCAN's_distance": 1.3, "against_ZBL": "all stop the atoms closer together"}}, {"energy_eV": 100, "distance_Å": {"r²SCAN": 0.551, "LDA": 0.548, "PBE0": 0.551, "ωB97M-V": 0.551, "Hartree–Fock": 0.554, "MP2": 0.551, "CCSD(T)": 0.552, "ZBL": 0.61, "Kr–C": 0.672, "Molière": 0.707}, "formulas'_errors_in_%_of_r²SCAN's_distance": {"ZBL": 10.6, "Kr–C": 21.8, "Molière": 28.3}, "of_the_methods_but_Hartree–Fock": {"spread_in_%_of_r²SCAN's_distance": 0.7, "against_ZBL": "all stop the atoms closer together"}}, {"energy_eV": 300, "distance_Å": {"r²SCAN": 0.4017, "LDA": 0.4, "PBE0": 0.4015, "ωB97M-V": 0.4018, "Hartree–Fock": 0.4032, "MP2": 0.4018, "CCSD(T)": 0.4021, "ZBL": 0.4011, "Kr–C": 0.4358, "Molière": 0.4385}, "formulas'_errors_in_%_of_r²SCAN's_distance": {"ZBL": -0.2, "Kr–C": 8.5, "Molière": 9.2}, "of_the_methods_but_Hartree–Fock": {"spread_in_%_of_r²SCAN's_distance": 0.5, "against_ZBL": "they disagree on the sign"}}, {"energy_eV": 1000, "distance_Å": {"r²SCAN": 0.2326, "LDA": 0.2321, "PBE0": 0.2326, "ωB97M-V": 0.2327, "Hartree–Fock": 0.2328, "MP2": 0.2326, "CCSD(T)": 0.2326, "ZBL": 0.2313, "Kr–C": 0.2454, "Molière": 0.2404}, "formulas'_errors_in_%_of_r²SCAN's_distance": {"ZBL": -0.5, "Kr–C": 5.5, "Molière": 3.4}, "of_the_methods_but_Hartree–Fock": {"spread_in_%_of_r²SCAN's_distance": 0.3, "against_ZBL": "all stop the atoms farther apart"}}, {"energy_eV": 3000, "distance_Å": {"r²SCAN": 0.1281, "LDA": 0.1279, "PBE0": 0.1281, "ωB97M-V": 0.1281, "Hartree–Fock": 0.1282, "MP2": 0.1281, "CCSD(T)": 0.1281, "ZBL": 0.1249, "Kr–C": 0.1308, "Molière": 0.127}, "formulas'_errors_in_%_of_r²SCAN's_distance": {"ZBL": -2.5, "Kr–C": 2.1, "Molière": -0.8}, "of_the_methods_but_Hartree–Fock": {"spread_in_%_of_r²SCAN's_distance": 0.1, "against_ZBL": "all stop the atoms farther apart"}}]}, "momentum_transfer_cross_section": {"about": "The classical scattering integral of 1 − cos θ over the impact area, at that energy in the centre-of-mass frame, by our own quadrature. A calculated curve counts only where it's positive, so the pair's attraction is left out. The nuclear stopping is the energy that the moving atom loses to one at rest, integrated over the impact area, and so is that area times half its loss in a head-on collision. It's for the elements' mean masses, and leaves out electronic stopping.", "values": [{"energy_eV": 100, "area_Å²": {"r²SCAN": 1.14, "LDA": 1.12, "PBE0": 1.14, "ωB97M-V": 1.14, "Hartree–Fock": 1.15, "MP2": 1.14, "CCSD(T)": 1.14, "ZBL": 1.53, "Kr–C": 1.86, "Molière": 2.14}, "formulas'_errors_in_%_of_r²SCAN's_area": {"ZBL": 34.0, "Kr–C": 63.7, "Molière": 88.2}, "nuclear_stopping": {"N on O": {"energy_in_the_laboratory_eV": 188, "eV_Å²": {"r²SCAN": 106.0, "ZBL": 142.0}}, "O on N": {"energy_in_the_laboratory_eV": 214, "eV_Å²": {"r²SCAN": 121.0, "ZBL": 163.0}}}}, {"energy_eV": 300, "area_Å²": {"r²SCAN": 0.657, "LDA": 0.651, "PBE0": 0.656, "ωB97M-V": 0.657, "Hartree–Fock": 0.66, "MP2": 0.657, "CCSD(T)": 0.658, "ZBL": 0.699, "Kr–C": 0.839, "Molière": 0.892}, "formulas'_errors_in_%_of_r²SCAN's_area": {"ZBL": 6.5, "Kr–C": 27.7, "Molière": 35.7}, "nuclear_stopping": {"N on O": {"energy_in_the_laboratory_eV": 563, "eV_Å²": {"r²SCAN": 184.0, "ZBL": 196.0}}, "O on N": {"energy_in_the_laboratory_eV": 643, "eV_Å²": {"r²SCAN": 210.0, "ZBL": 224.0}}}}, {"energy_eV": 1000, "area_Å²": {"r²SCAN": 0.264, "LDA": 0.262, "PBE0": 0.264, "ωB97M-V": 0.264, "Hartree–Fock": 0.265, "MP2": 0.264, "CCSD(T)": 0.264, "ZBL": 0.256, "Kr–C": 0.295, "Molière": 0.291}, "formulas'_errors_in_%_of_r²SCAN's_area": {"ZBL": -3.0, "Kr–C": 11.8, "Molière": 10.1}, "nuclear_stopping": {"N on O": {"energy_in_the_laboratory_eV": 1875, "eV_Å²": {"r²SCAN": 246.0, "ZBL": 239.0}}, "O on N": {"energy_in_the_laboratory_eV": 2142, "eV_Å²": {"r²SCAN": 281.0, "ZBL": 273.0}}}}, {"energy_eV": 3000, "area_Å²": {"r²SCAN": 0.0883, "LDA": 0.0881, "PBE0": 0.0883, "ωB97M-V": 0.0884, "Hartree–Fock": 0.0884, "MP2": 0.0883, "CCSD(T)": 0.0884, "ZBL": 0.085, "Kr–C": 0.0948, "Molière": 0.0906}, "formulas'_errors_in_%_of_r²SCAN's_area": {"ZBL": -3.8, "Kr–C": 7.3, "Molière": 2.6}, "nuclear_stopping": {"N on O": {"energy_in_the_laboratory_eV": 5626, "eV_Å²": {"r²SCAN": 247.0, "ZBL": 238.0}}, "O on N": {"energy_in_the_laboratory_eV": 6427, "eV_Å²": {"r²SCAN": 283.0, "ZBL": 272.0}}}}]}, "electronic_states": {"about": "In r²SCAN. The screening is the energy as a share of the bare nuclei's repulsion. The spin is the excess of electrons with one spin over those with the other, or 2S. Where S² is well over S(S + 1), the determinant mixes several spin states, and its spin needn't be the true ground state's. Other methods' spins are given where their lowest configuration's differs. A dipole is positive if the second atom's end is. The next configuration's energy is over the lowest's, and is given only where one that was run lies within 1 eV. It has to differ in its numbers of σ, π, δ or φ electrons, or of doubly filled orbitals.", "values": [{"distance_Å": 0.05, "screening": 0.718, "electrons": "10 σ, 5 π", "spin": 1, "S²": 0.76, "highest_filled_level_eV": -6.38, "dipole_D": -0.08, "spin_in_other_methods": {"Hartree–Fock": 3}, "next_configuration_eV": 0.02, "starts_tried": 8}, {"distance_Å": 0.07, "screening": 0.643, "electrons": "10 σ, 5 π", "spin": 1, "S²": 0.76, "highest_filled_level_eV": -6.01, "dipole_D": -0.17, "starts_tried": 8}, {"distance_Å": 0.1, "screening": 0.55, "electrons": "10 σ, 5 π", "spin": 1, "S²": 0.77, "highest_filled_level_eV": -5.57, "dipole_D": -0.32, "next_configuration_eV": 0.7, "starts_tried": 8}, {"distance_Å": 0.125, "screening": 0.484, "electrons": "10 σ, 5 π", "spin": 1, "S²": 0.77, "highest_filled_level_eV": -5.4, "dipole_D": -0.42, "spin_in_other_methods": {"Hartree–Fock": 3}, "next_configuration_eV": 0.13, "starts_tried": 9}, {"distance_Å": 0.15, "screening": 0.426, "electrons": "9 σ, 6 π", "spin": 3, "S²": 3.75, "highest_filled_level_eV": -5.43, "dipole_D": -0.18, "spin_in_other_methods": {"LDA": 1, "ωB97M-V": 1, "CCSD(T)": 1}, "next_configuration_eV": 0.25, "starts_tried": 10}, {"distance_Å": 0.2, "screening": 0.333, "electrons": "9 σ, 6 π", "spin": 3, "S²": 3.75, "highest_filled_level_eV": -5.23, "dipole_D": -0.32, "next_configuration_eV": 0.7, "starts_tried": 7}, {"distance_Å": 0.25, "screening": 0.268, "electrons": "9 σ, 6 π", "spin": 3, "S²": 3.75, "highest_filled_level_eV": -5.09, "dipole_D": -0.42, "next_configuration_eV": 0.91, "starts_tried": 8}, {"distance_Å": 0.3, "screening": 0.223, "electrons": "9 σ, 6 π", "spin": 3, "S²": 3.75, "highest_filled_level_eV": -4.62, "dipole_D": -0.43, "spin_in_other_methods": {"ωB97M-V": 1}, "next_configuration_eV": 0.01, "starts_tried": 12}, {"distance_Å": 0.35, "screening": 0.186, "electrons": "11 σ, 4 π", "spin": 1, "S²": 0.75, "highest_filled_level_eV": -2.88, "dipole_D": -1.01, "next_configuration_eV": 0.41, "starts_tried": 11}, {"distance_Å": 0.4, "screening": 0.151, "electrons": "11 σ, 4 π", "spin": 1, "S²": 0.75, "highest_filled_level_eV": -2.54, "dipole_D": -1.25, "next_configuration_eV": 0.53, "starts_tried": 9}, {"distance_Å": 0.45, "screening": 0.119, "electrons": "11 σ, 4 π", "spin": 1, "S²": 0.75, "highest_filled_level_eV": -2.45, "dipole_D": -1.5, "next_configuration_eV": 0.55, "starts_tried": 8}, {"distance_Å": 0.5, "screening": 0.0915, "electrons": "11 σ, 4 π", "spin": 1, "S²": 0.75, "highest_filled_level_eV": -2.39, "dipole_D": -1.68, "next_configuration_eV": 0.55, "starts_tried": 8}, {"distance_Å": 0.6, "screening": 0.0509, "electrons": "11 σ, 4 π", "spin": 1, "S²": 0.75, "highest_filled_level_eV": -2.32, "dipole_D": -1.88, "next_configuration_eV": 0.55, "starts_tried": 8}, {"distance_Å": 0.7, "screening": 0.0254, "electrons": "11 σ, 4 π", "spin": 1, "S²": 0.75, "highest_filled_level_eV": -2.27, "dipole_D": -1.93, "next_configuration_eV": 0.2, "starts_tried": 8}, {"distance_Å": 0.8, "screening": 0.00941, "electrons": "10 σ, 5 π", "spin": 1, "S²": 0.75, "highest_filled_level_eV": -1.0, "dipole_D": 2.31, "starts_tried": 8}, {"distance_Å": 0.9, "screening": -0.000546, "electrons": "10 σ, 5 π", "spin": 1, "S²": 0.75, "highest_filled_level_eV": -1.82, "dipole_D": 1.02, "starts_tried": 6}, {"distance_Å": 1.0, "screening": -0.00615, "electrons": "10 σ, 5 π", "spin": 1, "S²": 0.75, "highest_filled_level_eV": -3.18, "dipole_D": 0.6, "starts_tried": 5}]}, "convergence_with_the_basis": [{"distance_Å": 0.125, "r²SCAN_eV": {"double_zeta": 3124.7, "triple_zeta": 3121.5, "quadruple_zeta": 3121.2}, "triple_over_quadruple_in_%": 0.0}, {"distance_Å": 0.4, "r²SCAN_eV": {"double_zeta": 308.3, "triple_zeta": 303.6, "quadruple_zeta": 303.4}, "triple_over_quadruple_in_%": 0.1}, {"distance_Å": 0.7, "r²SCAN_eV": {"double_zeta": 30.71, "triple_zeta": 29.29, "quadruple_zeta": 29.18}, "triple_over_quadruple_in_%": 0.4}, {"distance_Å": 0.8, "r²SCAN_eV": {"double_zeta": 10.32, "triple_zeta": 9.481, "quadruple_zeta": 9.407}, "triple_over_quadruple_in_%": 0.8}], "against_VASP": {"about": "How close VASP's PAW files can come. These are other runs than those above: r²SCAN without spin and with Fermi smearing of 0.3 eV, for the pair and its atoms, so that both codes treat spin and occupations alike. The values are free energies. VASP had its PBE-made files, a cubic box of 11 Å and the stated cutoff. Its error is against PySCF with all electrons, and includes those of its frozen cores, its overlapping spheres, its cutoff and its box, and that of PySCF's basis. The box's reached 3.5% in tests with Cs, at 3 eV. VASP's error is given as a percentage only where the all-electron repulsion is over 3 eV. A null is a run that didn't converge or finish, as VASP's may not where its spheres overlap far.", "values": [{"distance_Å": 0.45, "all_electrons_eV": 207.8, "VASP_eV": {"N and O at 400 eV": 229.7, "N_h_GW and O_h_GW at 900 eV": 212.3}, "error_in_%": {"N and O at 400 eV": 10.5, "N_h_GW and O_h_GW at 900 eV": 2.2}}, {"distance_Å": 0.5, "all_electrons_eV": 142.6, "VASP_eV": {"N and O at 400 eV": 161.4, "N_h_GW and O_h_GW at 900 eV": 146.5}, "error_in_%": {"N and O at 400 eV": 13.2, "N_h_GW and O_h_GW at 900 eV": 2.7}}, {"distance_Å": 0.6, "all_electrons_eV": 63.4, "VASP_eV": {"N and O at 400 eV": 76.16, "N_h_GW and O_h_GW at 900 eV": 65.06}, "error_in_%": {"N and O at 400 eV": 20.1, "N_h_GW and O_h_GW at 900 eV": 2.6}}, {"distance_Å": 0.7, "all_electrons_eV": 24.07, "VASP_eV": {"N and O at 400 eV": 31.38, "N_h_GW and O_h_GW at 900 eV": 24.41}, "error_in_%": {"N and O at 400 eV": 30.4, "N_h_GW and O_h_GW at 900 eV": 1.4}}, {"distance_Å": 0.8, "all_electrons_eV": 4.389, "VASP_eV": {"N and O at 400 eV": 8.157, "N_h_GW and O_h_GW at 900 eV": 4.37}, "error_in_%": {"N and O at 400 eV": 85.9, "N_h_GW and O_h_GW at 900 eV": -0.4}}, {"distance_Å": 0.9, "all_electrons_eV": -5.362, "VASP_eV": {"N and O at 400 eV": -3.487, "N_h_GW and O_h_GW at 900 eV": -5.363}}, {"distance_Å": 1.0, "all_electrons_eV": -9.786, "VASP_eV": {"N and O at 400 eV": -8.917, "N_h_GW and O_h_GW at 900 eV": -9.768}}, {"distance_Å": 1.1, "all_electrons_eV": -11.29, "VASP_eV": {"N and O at 400 eV": -10.92, "N_h_GW and O_h_GW at 900 eV": -11.27}}, {"distance_Å": 1.2, "all_electrons_eV": -11.28, "VASP_eV": {"N and O at 400 eV": -11.12, "N_h_GW and O_h_GW at 900 eV": -11.27}}, {"distance_Å": 1.3, "all_electrons_eV": -10.54, "VASP_eV": {"N and O at 400 eV": -10.47, "N_h_GW and O_h_GW at 900 eV": -10.53}}, {"distance_Å": 1.4, "all_electrons_eV": -9.49, "VASP_eV": {"N and O at 400 eV": -9.448, "N_h_GW and O_h_GW at 900 eV": -9.484}}, {"distance_Å": 1.5, "all_electrons_eV": -8.342, "VASP_eV": {"N and O at 400 eV": -8.318, "N_h_GW and O_h_GW at 900 eV": -8.338}}, {"distance_Å": 1.6, "all_electrons_eV": -7.206, "VASP_eV": {"N and O at 400 eV": -7.187, "N_h_GW and O_h_GW at 900 eV": -7.202}}]}, "run_times": ["a free atom's levels in PySCF, in r²SCAN and then Hartree–Fock, to choose its frozen core, 2 runs (1 atoms): 2 s each on 16 vCPUs (AMD EPYC).", "all-electron runs of a free atom in PySCF: a search of its configurations in r²SCAN, and then LDA, PBE0, ωB97M-V, Hartree–Fock, MP2 and CCSD(T), 2 runs (1 atoms): 5 to 9 s each on 16 vCPUs (AMD EPYC).", "all-electron runs of the pair at each distance in PySCF: a search of its configurations in r²SCAN, and then LDA, PBE0, ωB97M-V, Hartree–Fock, MP2 and CCSD(T) (2 atoms): 427 s on 16 vCPUs (AMD EPYC).", "a search of the pair's configurations, in all-electron Hartree–Fock in PySCF (2 atoms): 18 s on 16 vCPUs (Intel Xeon).", "all-electron r²SCAN single points without spin in PySCF, of the pair and its atoms (2 atoms): 24 s on 16 vCPUs (AMD EPYC)."]}